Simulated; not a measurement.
{"formula": "Ba2CeBe2P4", "space_group": "C2/m", "property": "spin–orbit splittings at the band edges", "method": {"name": "r²SCAN with spin–orbit coupling", "program": "dft", "known_error": "In our tests on 11 semiconductors with no atom heavier than tellurium, r²SCAN's split-off energies were typically 5% under the measured ones (in Carrier and Wei, arXiv:cond-mat/0403409), while its gaps are usually too narrow, and its spin splittings have had only one test against measurement (Sakano et al., arXiv:1205.3005)."}, "notes": ["The bands, and so the gap, were made self-consistent with spin–orbit coupling, with no atom moved.", "The crystal has an inversion, which with time reversal keeps every level twofold, so no band's spins are split.", "Coordinates of k are in the reciprocal axes of the conventional cell.", "The remaining notes are on the crystal's structure and ground state.", "r²SCAN leaves the 4f electron of trivalent Ce at the Fermi level, which can make an insulator a metal. A partly filled 4f shell has several states in r²SCAN, and a calculation can end in one that is up to 0.1 eV per atom above the lowest."], "caution": "The crystal's structure or ground state is in some doubt; see the notes after the results.", "values": {"r²SCAN_gap_without_the_coupling_eV": 0.79, "r²SCAN_gap_with_the_coupling_eV": 0.75, "valence_top_at": "near k = (0.02, 0.22, 0.01)", "conduction_bottom_at": "zone-boundary point k = (1, 0, −0.5)", "valence_spin_splitting_meV": 0, "valence_spin_splitting_coefficient_α_eV_Å": 0, "conduction_spin_splitting_meV": 0, "conduction_spin_splitting_coefficient_α_eV_Å": 0}, "structure": {"cell": {"a": 14.923, "b": 4.001, "c": 7.459, "beta": 110.96}, "sites": [["Ba", "4i", 0.1367, 0, 0.5746], ["Ce", "2a", 0, 0, 0], ["Be", "4i", 0.3244, 0, 0.0224], ["P", "4i", 0.205, 0, 0.1506], ["P", "4i", 0.4734, 0, 0.238]], "relaxed_in": "r²SCAN", "starting_structure": "a calculated one from the Alexandria database"}, "ground_state": {"method": "r²SCAN", "program": "dft", "energy_above_hull_meV_per_atom": 44, "magnetic_order": "none"}, "notes_on_the_results": {"notes": ["Without the coupling, neither edge is a threefold level that lies clear of the other bands, so no split-off energy is given.", "The remaining notes are on the crystal's structure and ground state.", "At its size, the gap in r²SCAN is typically 20 to 40% too narrow, by our tests, and can be under half the real one.", "Its Ce comes out tetravalent, with no moment, which is doubtful in a compound without N, O, F or Cl: in our tests Ce was trivalent in all 30 such compounds that had a gap and a measured structure, though most of their formulas ask for that. So the real crystal, if it exists, may have moments on Ce, and then a narrower gap or none, whatever the method's usual error."]}, "run_times": {"this_property": ["r²SCAN+SOC single point with band energies (9 atoms, 80 k-points, with a search for the band edges over many further k-points): 8 s on 16 vCPUs (AMD EPYC)."]}}